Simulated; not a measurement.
{"formula": "BiThNSe2", "space_group": "P4/nmm", "property": "refractive index and optical absorption", "method": {"name": "r²SCAN+rVV10 by independent particles, moved to HSE06's gap, without excitons, local fields, phonons or spin–orbit coupling", "program": "dft", "known_error": "In our test on PbTe, whose gap spin–orbit coupling nearly closes, this method falsely made it a solar cell of 28% efficiency."}, "notes": ["Local fields would lower the index and the absorption most for light polarised perpendicular to its layers. In our tests on four layered semiconductors, that index less the one within the layers was 0.2 to 0.6 too high, so a large birefringence may be half the real one, and a small one many times too small or of the wrong sign. If p, d or f levels of Bi form a band edge, spin–orbit coupling mixes them, which can shrink the spread between polarisations.", "The onsets share the error of HSE06's gap. In our tests on 56 compounds of Tl, Pb or Bi, HSE06 without spin–orbit coupling missed the measured gap by 0.5 eV on average, and was usually too wide.", "Coordinates of k are in the reciprocal axes of the conventional cell.", "The remaining notes are on the crystal's structure and ground state.", "Without spin–orbit coupling, the gap in r²SCAN+rVV10 of a compound of Pb, Bi or Po can be far wider than the real one, as it is in PbTe and Bi₂Te₃.", "With spin–orbit coupling a gap in r²SCAN+rVV10 is usually too narrow, so it needn't be nearer the real one than the gap without."], "caution": "Some of these results are doubtful; see the notes after them.", "structure": {"origin_choice": 2, "cell": {"a": 4.099, "c": 14.743}, "sites": [["Bi", "2c", 0.25, 0.25, 0.367], ["Th", "2c", 0.25, 0.25, 0.9218], ["N", "2a", 0.75, 0.25, 0], ["Se", "2c", 0.25, 0.25, 0.1879], ["Se", "2c", 0.25, 0.25, 0.6012]], "relaxed_in": "r²SCAN+rVV10", "starting_structure": "a calculated one from the Alexandria database"}, "values": {"refractive_index_at_long_wavelengths": 4.02, "electronic_permittivity": 16.2, "refractive_index_at_589_nm": 3.43, "refractive_index_at_589_nm_by_polarisation": {"across c": 3.53, "along c": 3.65}, "birefringence_at_long_wavelengths": 1.089, "birefringence_at_589_nm": 0.119, "abbe_number": null, "onset_of_direct_absorption_at_1_per_μm_eV": 1.03, "onset_above_band_gap_eV": 0.28, "onset_of_direct_absorption_at_10_per_μm_eV": 1.29, "direct_absorption_at_589_nm_per_μm": 47, "efficiency_of_an_ideal_solar_cell_0.5_μm_thick_by_direct_absorption_percent": 19.9}, "ground_state": {"method": "r²SCAN+rVV10", "program": "dft", "energy_above_hull_meV_per_atom": 13, "magnetic_order": "none"}, "notes_on_the_results": {"notes": ["Spin–orbit coupling takes much of HSE06's gap, so this spectrum, which lacks it, may be far from the real one.", "Every transition is moved up by 0.14 eV, which makes the least direct gap 1.02 eV, as in HSE06. The band gap in HSE06 is 0.75 eV, and without phonons nothing is absorbed between the two.", "The transition across r²SCAN+rVV10's least direct gap, at a point near k = (0.47, 0, 0.02), is allowed: its Kane energy 2|p|²/m is 2.13 eV, as a mean over polarisations (3.2 across c and 0.00 along c).", "Some polarisation reaches 1 per μm at 1.02 eV, and at 1.27 eV all of them do, a spread of 0.25 eV. By axis, it is first reached at 1.02 eV across c and 1.27 eV along c.", "Up to 8 eV, the mean ε₂, smoothed by 0.1 eV, has peaks of 21 at 1.8 eV and 12 at 3.5 eV.", "Light of 589 nm lies above the direct gap, so the index there is the real part of a complex one, which we haven't tested and which can change fast with the wavelength. The mean index doesn't rise from 656 nm to 486, where it is 4.27 and 3.11, so it has no Abbe number.", "Sunlight (AM1.5G) offers 57.6 mA/cm² above the band gap of 0.75 eV, of which a film 500 nm thick on a mirror, with no reflection at its front, absorbs 46.4 by direct transitions. With only the radiative loss of a perfect absorber with that gap, a film's efficiency would be 19.9%.", "Spin–orbit coupling, which is left out, narrows the least direct gap by 0.63 eV, and may move the onsets by as much. A solar cell's efficiency could be far from this one.", "Spin–orbit coupling may invert these bands, which would make this spectrum's edge false.", "The remaining notes are on the crystal's structure and ground state.", "Spin–orbit coupling takes the ground state's density of states at the Fermi level from 0.00 to 0.03 per eV per atom."]}, "run_times": {"this_property": ["HSE06 single point with band energies (10 atoms, 98 k-points, bands at 6 k-points): 26 s on 16 vCPUs (Intel Xeon).", "r²SCAN+rVV10 single point with independent-particle optics (10 atoms, 144 k-points, 134 bands, k·p interpolation between the k-points): 2.6 min on 4 vCPUs (Intel Xeon).", "r²SCAN+rVV10 single point with independent-particle optics (10 atoms, 144 k-points, 1 k-point for the optics, 40 empty bands): 57 s on 4 vCPUs (Intel Xeon).", "Together these used 21 vCPU-minutes."]}}